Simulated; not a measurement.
{"formula": "Ba3Ta2Se9", "space_group": "P2_1/c", "property": "each d shell's own U and V, and the gap and moments with them", "method": {"name": "linear response for U and V in r²SCAN, starting from the crystal as relaxed in r²SCAN+rVV10", "program": "dft", "settings": {"element": "Ta"}, "run_in": "r²SCAN+U+V", "as_run": ["The DFT code calculated U and V by linear response in r²SCAN, without spin and with no atom moved, and repeated that until they were self-consistent."], "by_quantity": ["band gap: r²SCAN with its own U and V"], "in_general": "U, the repulsion within a d shell, and V, that with the ligands' p shells, come from their occupations' response to shifted levels, self-consistently in r²SCAN, on the ground state's structure and magnetic order. A U belongs to its functional and orbitals, here the 2+ ions'. Gaps missed measured ones by 0.4 eV on average in chlorides, bromides and chalcogenides, and 1 in oxides. MnF₂'s is over 3 eV too narrow. The DFT code calculates the states, their responses and each U and V. Our own scripts take means, gaps and orbitals' shares from its outputs, and the middle of any V that it gives only as a range.", "caveats": ["U and V are calculated, but the orbitals on which they act were chosen here partly for giving gaps nearer to some measured ones, perhaps including this crystal's."]}, "notes": ["The DFT code calculated U and V by linear response in r²SCAN, without spin and with no atom moved, and repeated that until they were self-consistent."], "values": {"mean_U_by_linear_response_in_r²SCAN_in_eV": 2.78, "mean_V_to_the_ligands_by_linear_response_in_r²SCAN_in_eV": 0.27, "band_gap_by_r²SCAN+U+V_in_eV": 1.88, "band_gap_by_r²SCAN+U_with_its_own_U_and_no_V_in_eV": 1.76, "largest_moment_of_an_atom_by_r²SCAN+U+V_in_μB": 0}, "structure": {"cell": {"a": 7.366, "b": 12.394, "c": 17.605, "beta": 97.38}, "sites": [["Ba", "4e", 0.2381, 0.0871, 0.0848], ["Ba", "4e", 0.2475, 0.0638, 0.4175], ["Ba", "4e", 0.2505, 0.7477, 0.7472], ["Ta", "4e", 0.2163, 0.0624, 0.8508], ["Ta", "4e", 0.2757, 0.0682, 0.6527], ["Se", "4e", -0.0006, 0.0232, 0.2501], ["Se", "4e", 0.0073, 0.652, 0.5808], ["Se", "4e", 0.0084, 0.1932, 0.6175], ["Se", "4e", 0.195, 0.5841, 0.0703], ["Se", "4e", 0.2467, 0.2304, 0.7553], ["Se", "4e", 0.3185, 0.5787, 0.4385], ["Se", "4e", 0.4624, 0.21, 0.8798], ["Se", "4e", 0.4954, 0.5136, 0.2566], ["Se", "4e", 0.4897, 0.1611, 0.5816]], "relaxed_in": "r²SCAN+rVV10", "starting_structure": "a measured one from the Crystallography Open Database"}, "notes_on_the_results": {"notes": ["U: Ta1 2.79 and Ta2 2.78 eV. V: Ta–Se 0.39 eV at 2.39 Å and 0.10 eV at 3.03 Å, with 0.12 to 0.38 eV at lengths between.", "Raising the d levels of one Ta atom drives electrons out of its shell at 0.656 per eV with the potential held, and at 0.227 once the other electrons have responded, on average over the Ta atoms. U is roughly the difference of those two rates' reciprocals.", "Occupations of the natural d orbitals, out of 1: Ta1, 3.25 electrons, 0.42 × 2, 0.31, 0.25, 0.22 of each spin; Ta2, 3.24 electrons, 0.43, 0.41, 0.30, 0.24 × 2 of each spin.", "Band gap: U and V give 1.88 eV, the same U alone gives 1.76 eV, and plain r²SCAN gives 1.53 eV.", "Within 0.3 eV of the k-mesh's band edges, the valence band is 95% Se p, and the conduction band 46% Se p and 40% Ta d. Here d is counted on the 2+ ions' orbitals."]}, "run_times": {"this_calculation": ["r²SCAN+U+V self-consistent Hubbard parameters by DFPT with ground states and bands (56 atoms, 2 k-points, 2-point q-mesh): 87 min on 60 vCPUs (AMD EPYC)."]}}